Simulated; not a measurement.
{"step": "Rh(cod)(Cp)* → Rh(cyclo[CH2CH2CHCHCH2CHCHCH])(Cp)* + H*", "covered_by": "(Cp)*, 2 in the cell, or 1.1 a nm²", "abbreviations": {"cod": "1,5-cyclooctadiene, C8H12", "Cp": "cyclopentadienyl, C5H5"}, "face": "Rh(211)", "about": "Part of a network of reactions for the thermal atomic layer deposition of Rh on itself. The slab was cut from the crystal at rev-vdW-DF2's lattice (a = 3.811 Å), and is 8.4 Å thick, with its lowest 50% of atoms held. It has (111) terraces three atoms wide, between (100) steps. In rev-vdW-DF2's tests of this slab with Cl, CO and an adatom, a finer k-mesh than the energies' moved an energy of adsorption by up to 0.02 eV (1.3%), a wider cell (where the site was the same) by 0.006 eV (0.4%), and more held layers by 0.03 eV (1.7%), where the percentages are of those energies' mean size. The clean slab has no moment in rev-vdW-DF2, but r²SCAN+rVV10 has a magnetic state that is 2 meV an atom lower, which isn't used.", "method": "Plane-wave PAW DFT in our DFT code. rev-vdW-DF2 made the structures and vibrations, from starts that learned potentials proposed, and r²SCAN+rVV10, optB88-vdW and RPBE are single points on those structures. optB88-vdW is close kin to rev-vdW-DF2, so their agreement shows little. RPBE has no dispersion, so it binds large fragments too weakly, to the slab and to each other. A star marks what is adsorbed. Energies are electronic, with no zero-point energy unless they say so. PET-MAD ran with D3 dispersion. The slab is Rh120, with its lowest 60 atoms held, in a cell of 1.78 nm² by 27.5 Å, with a dipole correction. Its k-mesh is 2×2 shifted for structures and 2×2 shifted for energies, which are extrapolated from a Gaussian smearing of 0.2 eV. Each energy had a search for lower electronic states. rev-vdW-DF2's also tested for a magnet, and the other methods have spin only where it found one. In a bond or a structure the slab's atoms are marked (s) and the layer's (l), and z is from the slab's highest atom under the layer alone. Atoms count as bonded within 1.22 times the sum of their covalent radii plus 0.1 Å, and hollows of different stacking aren't told apart. Wavenumbers are with the slab held still, so by the reduced mass the stretch of a bond to one of its atoms is too low, by up to about half where that atom is much the lighter. The layer is held still too, so the stretch of a heavy atom's bond to one of its light atoms can be several times too low. The layer's copies are spectators, and whatever the equation names is added to them. Every structure has that same count, which stay whole on the slab but are arranged anew, and its energy is taken against the layer alone, as its own search arranged it, which needn't be the lowest way. What is added can squeeze the spectators into the rest of a small cell, which can cost more than on a wide face at this coverage. Only a metal atom that is added, bare or in a complex, may bond to spectators, and not if one of its ligands is their like. Any other bond to one counts as another species, and so as another step. Whether such a layer would form, or last at a process's temperature, isn't tested here. Each reactant and product is at its lowest found, in a cell of its own with the whole layer. But Rh(cod)(Cp)* was sought by landing the free molecule, so a lower form may lie behind a barrier. A path may pass through such a form, and the values still count from the given one.", "the_layer_alone_in_rev-vdW-DF2": {"copies_by_their_bonds": {"C to 1 Rh (×5)": 2}}, "search": "The learned potential PET-MAD began 18 scans and 40 guesses with the bonds half made, tried tops in 96 further arrangements of the spectators, and refined the lowest. DFT tried 3 of its lowest paths, and a lower one may exist. Moves between sites, of the spectators too, are taken to be faster than the step.", "known_errors": ["Against 15 barriers of small molecules on Ru, Rh, Ir and NiAl, derived from measurements (three are those of functionals that match molecular beams, one of them RPBE), the mean absolute error was 0.41 eV (46% of the mean size) in rev-vdW-DF2, 0.50 (55%) in r²SCAN+rVV10, 0.35 (39%) in optB88-vdW and 0.16 (18%) in RPBE. On average rev-vdW-DF2 put the 7 from the gas 0.56 eV (77%) too low, the 5 splittings on the surface 0.29 eV (31%) too low and the 3 recombinations 0.28 eV (22%) too high. In rev-vdW-DF2, 29 differences between them of over 0.2 eV (0.87 on average) were 58% off, and 86% had the right sign. So rev-vdW-DF2 missed our pass mark (0.2 eV and 25%, with differences under 50% off and 85% right in sign). RPBE met it. Trends between faces are barely tested. No measured case had a halogen, a precursor or a large ligand, or was on Mo or a silicide.", "In all 26 whole reactions that were checked against tabulated enthalpies (of metal halides, carbonyls and RuO₄), all four methods put the way from the gaseous precursor to the film too far uphill, by a mean 1.6 to 1.9 eV a molecule (47% to 57% of the mean size). Their spread doesn't show this error, and how it's shared among the steps is unknown.", "That check is of clean faces. Among spectators only two values were checked, water's binding among O on Ru and CO's barrier to burning among O on Rh (with 0.44 of a layer, against the measured 0.5), and the mean absolute error was 0.18 eV (20% of the mean size) in rev-vdW-DF2, 0.33 (37%) in r²SCAN+rVV10, 0.18 (21%) in optB88-vdW and 0.27 (30%) in RPBE. These are too few for a pass.", "A lower arrangement may exist. A fragment that is no step's reactant has seldom had such a start.", "Of 161 random states and tops on covered faces, a search twice as long from another seed found one lower by over 0.1 eV for 29 (18%), by 1.12 eV at most, and only a higher one for 25. It found one for 1 of the 2 that had none.", "In 14 random cases with no spin in the narrower cells, VASP's r²SCAN+rVV10 gave the saddles' heights over their two ends within 0.008 eV of this program's on average (1.0% of their mean size), and 0.04 eV at worst."], "outcome": "The top is a saddle that was converged on DFT's forces, with a negative curvature along its mode. DFT relaxations from its two sides gave the structures before and after it. Those could stop at 0.05 eV/Å, so either may be a shelf and no true minimum.", "top_above_the_reactants_eV": {"covered": {"rev-vdW-DF2": 0.69, "r²SCAN+rVV10": 0.72, "optB88-vdW": 0.76, "RPBE": 0.6, "range": "0.16 eV, 23% of their mean size (0.07 eV without RPBE)"}, "clean": {"rev-vdW-DF2": 0.43, "r²SCAN+rVV10": 0.44, "optB88-vdW": 0.51, "RPBE": 0.53}}, "top_above_the_free_molecule_eV": {"covered": {"rev-vdW-DF2": -1.97, "r²SCAN+rVV10": -2.64, "optB88-vdW": -1.78, "RPBE": 1.96, "range": "4.60 eV, 220% of their mean size (0.86 eV without RPBE)", "signs": "differ, but only by RPBE's"}, "clean": {"rev-vdW-DF2": -2.74, "r²SCAN+rVV10": -3.32, "optB88-vdW": -2.55, "RPBE": 0.71}}, "rise_of_the_top_from_the_clean_face_eV": {"rev-vdW-DF2": 0.76, "r²SCAN+rVV10": 0.68, "optB88-vdW": 0.78, "RPBE": 1.25, "range": "0.57 eV, 66% of their mean size (0.10 eV without RPBE)", "signs": "agree"}, "entrance": "PET-MAD pressed the molecule through the layer onto the slab and lifted it off in several ways, and DFT relaxed only the highest point of the lowest one or two, with the height of its centre held and springs that keep its bonds from stretching far, which can raise it. A point whose layer then moved by over 0.8 Å is passed over, so the easiest way in may be lower. It lay 4.5 Å from the slab, and at -0.16 eV against the free molecule in rev-vdW-DF2. So no clear barrier over the gas was seen, but the potential may hide one further in.", "rates": {"about": "By transition-state theory, at kT/h over the highest in free energy of the top and the two sides, with no tunnelling, diffusion or count of equivalent paths. Where two fragments meet, a constant is per site, and is to be multiplied by both coverages. The adsorbate's atoms vibrate harmonically on a rigid slab, with imaginary modes and those under 50 cm⁻¹ raised to that, which understates the entropy of what is loosely bound. They leave out the layer's own vibrations and the entropy of its arrangements. The products apart have no energy here, so no rise to them is counted.", "°C": [200, 300, 400], "forward": {"rev-vdW-DF2_zero_point_change_to_the_top_eV": -0.18, "rev-vdW-DF2_prefactor_over_the_top_at_300_°C_per_s": "8.3e+12", "log10_rate_constant_per_s": {"rev-vdW-DF2": [7.3, 8.4, 9.1], "r²SCAN+rVV10": [7.0, 8.1, 8.9], "optB88-vdW": [6.6, 7.8, 8.6], "RPBE": [8.3, 9.2, 9.8], "range": [1.7, 1.4, 1.2], "range_without_RPBE": [0.7, 0.6, 0.5]}}, "from_the_gas": {"about": "Of an ideal gas that is trapped at every collision, and then either leaves or takes this step, on 15 sites a nm². It assumes a free way to where the path begins, which may be a ready hole in the layer, so the real chance may be orders of magnitude lower.", "collisions_per_site_and_s_at_10_Pa": [4900.0, 4400.0, 4100.0], "log10_chance_per_collision_if_the_way_in_is_free": {"rev-vdW-DF2": [0.0, 0.0, 0.0], "r²SCAN+rVV10": [0.0, 0.0, 0.0], "optB88-vdW": [0.0, 0.0, 0.0], "RPBE": [-24.9, -21.6, -19.2], "range": [24.9, 21.6, 19.2], "range_without_RPBE": [0.0, 0.0, 0.0]}}}, "in_rev-vdW-DF2": {"apart": {"Rh(cod)(Cp)*": "Rh to 5 Rh; C to 1 Rh (×5)"}, "along_the_path": {"before": {"eV_against_the_top_on_the_structures_mesh": -0.4, "parting_C16–H18_Å": 1.14, "bonded": "Rh to 5 Rh; C to 1 Rh (×5); H to 1 Rh"}, "top": {"eV_against_the_top_on_the_structures_mesh": 0.0, "parting_C16–H18_Å": 1.5, "bonded": "Rh to 5 Rh; H to 1 Rh (×2); C to 1 Rh (×6)"}, "after": {"eV_against_the_top_on_the_structures_mesh": -0.92, "parting_C16–H18_Å": 2.92, "bonded": "Rh to 5 Rh; C to 1 Rh (×5); C to 2 Rh; H to 2 Rh"}}, "at_the_top": {"bonds_to_the_slab_Å": {"Rh1–Rh(s)": [2.71, 2.73, 2.76, 2.76, 2.8], "H3–Rh(s)": [1.99], "C14–Rh(s)": [2.12], "C16–Rh(s)": [2.34], "H18–Rh(s)": [1.66], "C22–Rh(s)": [2.23], "C24–Rh(s)": [2.03], "C26–Rh(s)": [2.2], "C30–Rh(s)": [2.13]}, "own_bonds_Å": {"Rh1–C2": 2.23, "Rh1–C4": 2.21, "C2–C4": 1.41, "C4–C6": 1.51, "C6–C9": 1.54, "Rh1–C12": 2.18, "C9–C12": 1.55, "C12–C14": 1.49, "C14–C16": 1.48, "C2–C19": 1.52, "C16–C19": 1.53, "C22–C24": 1.48, "C24–C26": 1.48, "Rh1–C28": 2.17, "C26–C28": 1.48, "C22–C30": 1.48, "C28–C30": 1.51}, "bader_charge_e": -0.3, "bader_charges_e": {"Rh1": 0.28, "C2": -0.1, "C4": -0.07, "C6": 0.05, "C9": 0.04, "C12": -0.07, "C14": -0.09, "C16": -0.09, "C19": 0.05, "C22": -0.1, "C24": -0.1, "C26": -0.1, "C28": -0.07, "C30": -0.09}, "work_function_eV": {"the_layer_alone": 4.41, "with_it": 3.82}, "wavenumbers_cm-1": "922i 67 86 105 125 137 158 167 174 189 201 225 264 284 307 329 335 343 381 389 400 451 487 521 549 571 601 678 687 725 728 732 750 771 776 796 806 812 848 851 882 889 897 907 934 938 951 960 971 986 997 1007 1029 1042 1081 1112 1136 1154 1184 1191 1193 1204 1207 1225 1254 1261 1276 1283 1295 1303 1316 1342 1415 1431 1443 1455 1755 2697 2895 2905 2910 2919 2922 2927 2931 2936 2943 2949 2968 2987 2998 3013 3023", "to_the_nearest_spectators_Å": ["H3–H(l) 2.60", "H27–H(l) 2.93"], "structure_Å": "Rh1 0.00 0.00 0.95; C2 1.36 -1.53 1.82; H3 2.20 -1.70 1.11; C4 1.48 -0.34 2.56; H5 2.32 0.32 2.32; C6 0.88 -0.23 3.93; H7 0.99 0.80 4.31; H8 1.47 -0.85 4.63; C9 -0.60 -0.65 3.94; H10 -1.18 0.09 4.52; H11 -0.73 -1.60 4.48; C12 -1.26 -0.78 2.54; H13 -2.19 -0.19 2.54; C14 -1.61 -2.13 2.03; H15 -2.62 -2.49 2.29; C16 -0.61 -3.22 1.94; H17 -0.93 -4.17 2.40; H18 -0.02 -3.54 0.60; C19 0.81 -2.83 2.38; H20 1.50 -3.64 2.10; H21 0.81 -2.79 3.49; C22 -0.49 4.20 0.94; H23 -0.22 5.25 1.15; C24 -1.79 3.73 1.47; H25 -2.34 4.37 2.18; C26 -1.63 2.29 1.76; H27 -2.27 1.87 2.55; C28 -0.18 1.98 1.81; H29 0.18 1.75 2.82; C30 0.54 3.17 1.22; H31 1.41 3.50 1.81; Rh(s) -0.27 1.44 -1.43; Rh(s) 0.27 -1.20 -1.47; Rh(s) 2.10 0.57 -0.75; Rh(s) -2.37 1.10 0.07; Rh(s) -1.95 -1.65 -0.01; Rh(s) 2.68 -2.08 -0.78; Rh(s) -1.40 -4.27 0.01; Rh(s) -0.83 4.13 -1.26; Rh(s) -3.10 3.67 -0.08; Rh(s) 1.55 3.18 -0.65; H(l) 4.03 -2.93 2.47; H(l) -5.09 1.87 1.76"}}, "notes": ["In RPBE the reactant lies above the free molecule at this structure, so barriers and rates from that state mean little there."], "doubts": ["Some of these results are doubtful; see the notes after them."], "notes_on_the_results": {"doubts": ["Rh(cod)(Cp)* has a ring that lies on the surface, and holds its Rh by only one carbon, so it's well on the way to splitting.", "Rh(cod)(Cp)* on the clean face has a ring that lies on the slab, and holds its Rh by only one carbon, so it's well on the way to splitting."]}, "run_times": ["a search for a fragment's layers with the learned potential PET-MAD (220 atoms): 8,551 s on 16 vCPUs (AMD EPYC).", "anneals by molecular dynamics, and relaxations with a learned potential, and not DFT (140 atoms): 132 s on one shared H100.", "relaxations with a learned potential, and not DFT (140 atoms): 1 s on one shared H100.", "rev-vdW-DF2 relaxation of a slab in our DFT code, 4 runs (140 atoms): 263 to 925 s each on 16 vCPUs (AMD EPYC).", "rev-vdW-DF2 single point on a slab in our DFT code, with a search for lower electronic states, 3 runs (140 to 171 atoms): 98 to 1,587 s each on 16 vCPUs (AMD EPYC, Intel Xeon).", "a search for a fragment's poses with the learned potential PET-MAD (151 atoms): 1,930 s on 16 vCPUs (Intel Xeon).", "a search for a step's saddles with the learned potential PET-MAD, 2 runs (151 to 171 atoms): 2,792 to 2,983 s each on 16 vCPUs (Intel Xeon).", "a search for a fragment's poses among spectators with the learned potential PET-MAD (171 atoms): 2,478 s on 16 vCPUs (AMD EPYC).", "rev-vdW-DF2 search for a saddle and its ends in our DFT code, with the learned potential PET-MAD choosing the steps (171 atoms): 5,052 s on 16 vCPUs (Intel Xeon).", "r²SCAN+rVV10 single point on a slab in our DFT code, with a search for lower electronic states, 2 runs (140 to 171 atoms): 307 to 436 s each on 16 vCPUs (AMD EPYC).", "optB88-vdW single point on a slab in our DFT code, with a search for lower electronic states, 2 runs (140 to 171 atoms): 103 to 272 s each on 16 vCPUs (AMD EPYC, Intel Xeon).", "RPBE single point on a slab in our DFT code, with a search for lower electronic states, 2 runs (140 to 171 atoms): 96 to 103 s each on 16 vCPUs (AMD EPYC, Intel Xeon).", "rev-vdW-DF2 force constants of an adsorbate by finite differences in our DFT code, 6 runs (171 atoms): 2,014 to 6,766 s each on 16 vCPUs (AMD EPYC, Intel Xeon)."]}